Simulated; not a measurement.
{"step": "Ni(iPr-amd)2* → Ni(CH3CH(CH2)NC(CH3)NCH(CH3)CH3)(iPr-amd)* + H*", "abbreviations": {"iPr-amd": "N,N'-diisopropylacetamidinate, C8H17N2"}, "face": "NiAl(110)", "about": "Part of a network of reactions for the thermal atomic layer deposition of NiAl on itself. The slab was cut from the crystal at rev-vdW-DF2's lattice (a = 2.881 Å), and is 6.2 Å thick, with its lowest 50% of atoms held and Al and Ni outermost. In rev-vdW-DF2 it had the lowest surface energy of 8 endings of 5 low-index faces that aren't polar, each in its smallest cell, at chemical potentials midway between those of the film's equilibria with its two neighbouring solids. In rev-vdW-DF2's tests of this slab with Cl, CO and an adatom, a finer k-mesh than the energies' moved an energy of adsorption by up to 0.02 eV (1.2%), a wider cell (where the site was the same) by 0.01 eV (1.1%), and more held layers by 0.04 eV (2.9%), where the percentages are of those energies' mean size.", "method": "Plane-wave PAW DFT in our DFT code. rev-vdW-DF2 made the structures and vibrations, from starts that learned potentials proposed, and r²SCAN+rVV10, optB88-vdW and RPBE are single points on those structures. optB88-vdW is close kin to rev-vdW-DF2, so their agreement shows little, and RPBE has no dispersion, so it binds large fragments too weakly. A star marks what is adsorbed. Each fragment is alone in its cell on a clean face, where a film that grows is crowded and rough. Energies are electronic, with no zero-point energy unless they say so. The slab is Al56Ni56, with its lowest 56 atoms held, in a cell of 1.64 nm² by 25 Å, with a dipole correction. Its k-mesh is 2×2 shifted for structures and 3×3 for energies, which are extrapolated from a Gaussian smearing of 0.2 eV. Each energy had a search for lower electronic states. rev-vdW-DF2's also tested for a magnet, and the other methods have spin only where it found one. Wavenumbers are with the slab held still, so by the reduced mass the stretch of a bond to one of its atoms is too low, by up to about half where that atom is much the lighter. Reactants and products are each at their lowest found, and apart, from runs that aren't among those timed here. For a metal complex that any cycle doses, a whole silane, H2, O2, O3 and N2O, that is only among the forms in which it lands from the gas. Free molecules and solids were relaxed in rev-vdW-DF2 too, in cells and meshes of their own, and each method has one cutoff for them and the slab. Atoms count as bonded within 1.22 times the sum of their covalent radii plus 0.1 Å, and hollows of different stacking aren't told apart.", "search": "The learned potential PET-MAD began 18 scans and 40 guesses with the bonds half made, and refined the lowest, which it also tried at 24 other places. Another learned potential climbed from 32 copies of the lowest tops. A second search began from a low pose of Ni(iPr-amd)2* that DFT had relaxed. DFT tried 4 of the lowest paths, and a lower one may exist. Moves between sites and conformers are taken to be faster than the step. One calculator jumped between all these structures, which is the likely cause of any warning on its trajectory's energy.", "known_errors": ["Against 15 barriers of small molecules on Ru, Rh, Ir and NiAl, derived from measurements (three are those of functionals that match molecular beams, one of them RPBE), the mean absolute error was 0.41 eV (46% of the mean size) in rev-vdW-DF2, 0.50 (55%) in r²SCAN+rVV10, 0.35 (39%) in optB88-vdW and 0.16 (18%) in RPBE. On average rev-vdW-DF2 put the 7 from the gas 0.56 eV (77%) too low, the 5 splittings on the surface 0.29 eV (31%) too low and the 3 recombinations 0.28 eV (22%) too high. In rev-vdW-DF2, 29 differences between them of over 0.2 eV (0.87 on average) were 58% off, and 86% had the right sign. So rev-vdW-DF2 missed our pass mark (0.2 eV and 25%, with differences under 50% off and 85% right in sign). RPBE met it. Trends between faces are barely tested. No measured case had a halogen, a precursor or a large ligand, or was on Mo or a silicide.", "In all 26 whole reactions that were checked against tabulated enthalpies (of metal halides, carbonyls and RuO₄), all four methods put the way from the gaseous precursor to the film too far uphill, by a mean 1.6 to 1.9 eV a molecule (47% to 57% of the mean size). Their spread doesn't show this error, and how it's shared among the steps is unknown.", "A random 162 steps were searched again on PET-MAD alone, about three times as hard and from another seed. In rev-vdW-DF2 its top was over 0.1 eV lower (about 14% of a typical barrier) in 24, and that much higher in 11. Only 10 of the lower ones were converged saddles that lead to the products, and those were at most 0.5 eV lower.", "As a test of the program alone, VASP made r²SCAN+rVV10 single points on the same structures for 1099 steps of smaller fragments without spin. Its barriers differed from our DFT code's by a mean 0.004 eV (0.6% of their mean size), and by at most 0.03."], "outcome": "The top is a saddle that was converged on DFT's forces, with a negative curvature along its mode. DFT relaxations from its two sides gave the structures before and after it. Those could stop at 0.05 eV/Å, so either may be a shelf and no true minimum.", "top_above_the_reactants_eV": {"rev-vdW-DF2": 0.97, "r²SCAN+rVV10": 0.77, "optB88-vdW": 1.09, "RPBE": 1.24, "range": "0.47 eV, 46% of their mean size (0.32 eV without RPBE)"}, "top_above_the_free_molecule_eV": {"rev-vdW-DF2": -1.1, "r²SCAN+rVV10": -1.46, "optB88-vdW": -1.27, "RPBE": 2.24, "range": "3.70 eV, 244% of their mean size (0.36 eV without RPBE)", "signs": "differ, but only by RPBE's"}, "reaction_energy_eV": {"rev-vdW-DF2": -0.84, "r²SCAN+rVV10": -0.94, "optB88-vdW": -0.71, "RPBE": -0.17, "range": "0.77 eV, 116% of their mean size (0.23 eV without RPBE)", "signs": "agree"}, "rates": {"about": "By transition-state theory, at kT/h over the highest in free energy of the top and the two sides, with no tunnelling, diffusion or count of equivalent paths. Where two fragments meet, a constant is per site, and is to be multiplied by both coverages. The adsorbate's atoms vibrate harmonically on a rigid slab, with imaginary modes and those under 50 cm⁻¹ raised to that, which understates the entropy of what is loosely bound.", "°C": [200, 300, 400], "forward": {"rev-vdW-DF2_zero_point_change_to_the_top_eV": -0.16, "rev-vdW-DF2_prefactor_over_the_top_at_300_°C_per_s": "3.5e+12", "log10_rate_constant_per_s": {"rev-vdW-DF2": [3.9, 5.5, 6.6], "r²SCAN+rVV10": [6.1, 7.2, 8.1], "optB88-vdW": [2.6, 4.4, 5.7], "RPBE": [1.0, 3.1, 4.5], "range": [5.1, 4.1, 3.6], "range_without_RPBE": [3.5, 2.8, 2.4]}}, "backward": {"rev-vdW-DF2_zero_point_change_to_the_top_eV": 0.01, "rev-vdW-DF2_prefactor_over_the_top_at_300_°C_per_s": "5.3e+13", "log10_rate_constant_per_s": {"rev-vdW-DF2": [-5.8, -2.3, 0.1], "r²SCAN+rVV10": [-4.6, -1.4, 0.9], "optB88-vdW": [-5.7, -2.2, 0.2], "RPBE": [-1.5, 1.2, 3.1], "range": [4.3, 3.5, 3.0], "range_without_RPBE": [1.2, 0.9, 0.8]}}, "from_the_gas": {"about": "Of an ideal gas that is trapped at every collision, and then either leaves or takes this step, on 15 sites a nm².", "collisions_per_site_and_s_at_10_Pa": [4400.0, 4000.0, 3700.0], "log10_chance_per_collision": {"rev-vdW-DF2": [0.0, 0.0, -0.2], "r²SCAN+rVV10": [0.0, 0.0, 0.0], "optB88-vdW": [0.0, 0.0, 0.0], "RPBE": [-31.5, -27.5, -24.7], "range": [31.5, 27.5, 24.7], "range_without_RPBE": [0.0, 0.0, 0.2]}}}, "in_rev-vdW-DF2": {"apart": {"Ni(iPr-amd)2*": "Ni to 2 Al and 2 Ni; N to 1 Al (×2)", "Ni(CH3CH(CH2)NC(CH3)NCH(CH3)CH3)(iPr-amd)*": "Ni to 2 Al and 2 Ni; C to 1 Al and 1 Ni; N to 1 Al (×4)", "H*": "H to 1 Al and 2 Ni"}, "along_the_path": {"before": {"eV_against_the_top_on_the_structures_mesh": -0.91, "parting_C21–H24_Å": 1.1, "bonded": "Ni to 2 Al and 2 Ni; N to 1 Al (×2)"}, "top": {"eV_against_the_top_on_the_structures_mesh": 0.0, "parting_C21–H24_Å": 1.6, "bonded": "Ni to 2 Al and 2 Ni; N to 1 Al (×2); C to 1 Ni; H to 1 Ni"}, "after": {"eV_against_the_top_on_the_structures_mesh": -0.78, "parting_C21–H24_Å": 2.96, "bonded": "Ni to 2 Al and 2 Ni; N to 1 Al (×2); C to 1 Al and 1 Ni; H to 1 Al and 2 Ni"}}, "at_the_top": {"bonds_to_the_slab_Å": {"Ni1–Al(s)": [2.54, 2.94], "Ni1–Ni(s)": [2.58, 2.69], "N18–Al(s)": [1.94], "C21–Ni(s)": [2.12], "H24–Ni(s)": [1.52], "N45–Al(s)": [1.98]}, "own_bonds_Å": {"C2–C6": 1.51, "Ni1–N7": 1.97, "C6–N7": 1.33, "N7–C8": 1.49, "C8–C10": 1.52, "C8–C14": 1.53, "C6–N18": 1.36, "N18–C19": 1.48, "C19–C21": 1.53, "C19–C25": 1.53, "C29–C33": 1.51, "Ni1–N34": 2.28, "C33–N34": 1.29, "N34–C35": 1.48, "C35–C37": 1.53, "C35–C41": 1.53, "Ni1–N45": 2.05, "C33–N45": 1.43, "N45–C46": 1.51, "C46–C48": 1.53, "C46–C52": 1.53}, "bader_charge_e": -1.4, "bader_charges_e": {"Ni1": 0.34, "C2": 0.01, "C6": 0.98, "N7": -1.11, "C8": 0.33, "C10": -0.0, "C14": 0.02, "N18": -1.34, "C19": 0.34, "C21": -0.16, "C25": 0.01, "C29": -0.0, "C33": 0.97, "N34": -1.13, "C35": 0.34, "C37": 0.02, "C41": 0.01, "N45": -1.27, "C46": 0.31, "C48": 0.0, "C52": 0.01}, "work_function_eV": {"clean": 4.87, "with_it": 3.47}, "d_band_centre_of_the_bonded_atoms_when_clean_eV": -1.54, "moment_of_the_cell_μB": 0.64, "largest_move_of_a_slab_atom_Å": 0.32, "wavenumbers_cm-1": "983i 37 51 62 66 68 79 86 94 106 110 120 124 126 135 146 153 162 168 175 181 188 204 204 218 226 237 245 255 258 262 268 283 286 304 313 322 332 345 350 370 391 405 427 437 447 475 490 511 520 548 573 586 602 661 687 747 750 779 807 814 856 874 890 895 901 903 907 918 930 938 944 954 985 990 1002 1009 1012 1053 1085 1094 1097 1108 1112 1118 1121 1123 1145 1147 1157 1166 1195 1264 1272 1290 1294 1316 1319 1328 1332 1337 1338 1340 1343 1346 1347 1349 1356 1360 1364 1394 1402 1411 1414 1418 1421 1425 1426 1428 1432 1434 1435 1440 1444 1445 1449 1451 1455 1458 1461 1619 1780 2739 2867 2906 2916 2917 2925 2926 2930 2940 2942 2947 2950 2954 2959 2975 2983 2986 2989 2993 2996 3000 3003 3005 3007 3010 3011 3012 3017 3031 3037 3038 3043 3051", "structure_Å": "Ni1 0.00 0.00 1.98; C2 3.80 -1.45 3.48; H3 3.86 -2.44 3.00; H4 4.77 -0.96 3.31; H5 3.65 -1.60 4.56; C6 2.71 -0.67 2.78; N7 1.45 -1.10 2.74; C8 1.13 -2.25 3.63; H9 2.02 -2.90 3.70; C10 0.01 -3.13 3.09; H11 0.36 -3.71 2.22; H12 -0.32 -3.84 3.85; H13 -0.85 -2.52 2.76; C14 0.81 -1.71 5.03; H15 0.56 -2.53 5.71; H16 -0.03 -1.01 4.98; H17 1.67 -1.16 5.45; N18 3.07 0.43 2.05; C19 3.95 1.46 2.64; H20 5.00 1.31 2.31; C21 3.46 2.81 2.09; H22 4.24 3.58 2.21; H23 2.59 3.14 2.67; H24 2.35 2.43 1.01; C25 3.95 1.53 4.17; H26 2.92 1.54 4.57; H27 4.50 0.71 4.64; H28 4.43 2.47 4.48; C29 -3.39 1.79 3.41; H30 -3.29 2.26 4.40; H31 -4.26 1.13 3.43; H32 -3.58 2.58 2.67; C33 -2.14 1.04 3.05; N34 -1.81 -0.17 3.35; C35 -2.63 -1.08 4.18; H36 -1.97 -1.93 4.38; C37 -2.99 -0.49 5.55; H38 -3.33 -1.30 6.21; H39 -3.79 0.26 5.50; H40 -2.11 -0.02 6.03; C41 -3.84 -1.64 3.44; H42 -3.55 -2.08 2.48; H43 -4.61 -0.88 3.23; H44 -4.31 -2.43 4.05; N45 -1.14 1.68 2.26; C46 -0.40 2.75 3.01; H47 0.43 3.01 2.33; C48 -1.18 4.04 3.28; H49 -0.47 4.83 3.56; H50 -1.90 3.92 4.11; H51 -1.72 4.37 2.38; C52 0.22 2.21 4.30; H53 0.87 2.97 4.75; H54 0.80 1.30 4.11; H55 -0.56 1.96 5.04; Al(s) -1.44 1.95 0.32; Al(s) 0.90 -1.39 0.06; Ni(s) 0.86 1.12 -0.18; Ni(s) -1.47 -0.56 -0.20; Al(s) 3.27 0.24 0.13; Ni(s) 3.36 2.91 -0.02"}}, "notes": ["Whatever has over nine atoms other than H is in a wider cell than the rest. Each energy is taken against its own cell's clean slab.", "In RPBE the reactant lies above the free molecule at this structure, so that method's rates here mean little."], "run_times": ["a search for a fragment's poses with the learned potential PET-MAD (167 atoms): 935 s on 16 vCPUs (AMD EPYC).", "a search for a step's saddles with the learned potential PET-MAD, 2 runs (167 atoms): 2,271 to 2,382 s each on 16 vCPUs (AMD EPYC).", "rev-vdW-DF2 search for a saddle and its ends in our DFT code, with the learned potential PET-MAD choosing the steps, 2 runs (167 atoms): 1,396 to 1,765 s each on 16 vCPUs (AMD EPYC).", "rev-vdW-DF2 relaxation of a slab in our DFT code (112 atoms): 39 s on 16 vCPUs (AMD EPYC).", "rev-vdW-DF2 single point on a slab in our DFT code, with a search for lower electronic states, 3 runs (112 to 167 atoms): 30 to 579 s each on 16 vCPUs (AMD EPYC).", "r²SCAN+rVV10 single point on a slab in our DFT code, with a search for lower electronic states (112 atoms): 181 s on 16 vCPUs (AMD EPYC).", "optB88-vdW single point on a slab in our DFT code, with a search for lower electronic states (112 atoms): 49 s on 16 vCPUs (AMD EPYC).", "RPBE single point on a slab in our DFT code, with a search for lower electronic states (112 atoms): 39 s on 16 vCPUs (AMD EPYC).", "searches for saddles and their ends with a learned potential, and not DFT (167 atoms): 11 s on one shared H100.", "r²SCAN+rVV10 single point on a slab in our DFT code, with a search for lower electronic states (167 atoms): 439 s on 32 vCPUs (Intel Xeon).", "optB88-vdW single point on a slab in our DFT code, with a search for lower electronic states (167 atoms): 577 s on 32 vCPUs (AMD EPYC).", "RPBE single point on a slab in our DFT code, with a search for lower electronic states (167 atoms): 444 s on 32 vCPUs (AMD EPYC).", "rev-vdW-DF2 force constants of an adsorbate by finite differences in our DFT code, 10 runs (167 atoms): 843 to 3,615 s each on 16 vCPUs (AMD EPYC, Intel Xeon)."]}